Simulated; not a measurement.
{"formula": "C3H3Br2Cu2N3", "space_group": "P6_3mc", "property": "orbital make-up of the electronic states", "method": {"name": "r²SCAN+rVV10, with Löwdin's projections of the states", "program": "our DFT code", "known_error": "In our tests on 61 crystals, our DFT code and VASP agreed within 0.05 eV on a centre and 1 point on a share nine times in ten, but another choice of orbitals often changes a share by 10 to 60% of itself, and typically moves a centre by 0.1 eV, or by 0.3 for an early metal's d and 0.7 for a metal's p."}, "notes": ["Our DFT code projects the states on free atoms' orbitals, made orthogonal by Löwdin's method, and our own script averages over energy, so counts and shares are approximate.", "A shell's centre is the mean energy of the middle 80% of its filled states, over all its element's atoms, and its marks are the means around their 10% and 90% points. Its count includes its share of the bonds, so a formally empty shell has one too.", "Energies are from the valence-band top, and states are counted down to −12 eV. A shell may have gaps between its marks, so its centre is a mean and needn't be a level. Weight in a distant band can pull a mark far out, and the centre too.", "The shares of the highest filled and the lowest empty state are means over any states that are degenerate with them. Those within 0.3 eV can differ, since a flatter band nearby can outweigh that state.", "The rest of the states lies in shells that aren't named, such as most elements' outer s, or in no orbital, as between the atoms. Most metals' empty p shells aren't projected on, so their neighbours' counts and shares take in part of that weight.", "These states are calculated without spin–orbit coupling, which would split Br 4p.", "The remaining notes are on the crystal's structure and ground state.", "r²SCAN binds monovalent Cu in halides too weakly against divalent Cu and the metal, by 0.3 to 0.5 eV for each Cu atom in our tests against measurement. So it makes the real CuCl, CuBr and CuI unstable, and halides with less Cu too stable.", "r²SCAN+rVV10 puts Cu's and Ag's filled d levels too high, so such a compound's gap is typically 0.6 to 1.1 eV too narrow, and can close."], "caution": "Some of these results are doubtful; see the notes after them.", "values": {"filled_shells": {"Cu 3d": {"electrons_per_atom": 9.7, "centre_eV": -1.23, "lower_mark_eV": -3.3, "upper_mark_eV": -0.4}, "C 2p": {"electrons_per_atom": 2.2, "centre_eV": -7.84, "lower_mark_eV": -10.9, "upper_mark_eV": -4.0}, "N 2p": {"electrons_per_atom": 3.3, "centre_eV": -6.63, "lower_mark_eV": -10.5, "upper_mark_eV": -3.9}, "H 1s": {"electrons_per_atom": 0.6, "centre_eV": -8.07, "lower_mark_eV": -10.8, "upper_mark_eV": -5.1}, "Br 4p": {"electrons_per_atom": 5.6, "centre_eV": -3.45, "lower_mark_eV": -4.8, "upper_mark_eV": -0.9}}, "shares_within_0.3_eV_of_the_valence_band_top_percent": {"Cu 3d": 69, "Br 4p": 20, "N 2p": 6, "C 2p": 1, "the rest": 3}, "shares_within_0.3_eV_of_the_conduction_band_bottom_percent": {"C 2p": 55, "N 2p": 32, "Cu 3d": 7, "Br 4p": 2, "the rest": 5}, "shares_of_the_highest_filled_state_percent": {"Cu 3d": 68, "Br 4p": 23, "N 2p": 5, "C 2p": 1, "the rest": 2}, "shares_of_the_lowest_empty_state_percent": {"C 2p": 53, "N 2p": 32, "Cu 3d": 7, "Br 4p": 2, "the rest": 5}}, "structure": {"cell": {"a": 14.071, "c": 6.31}, "sites": [["Cu", "6c", 0.0988, 0.9012, 0], ["Cu", "6c", 0.4649, 0.5351, 0.4847], ["C", "6c", 0.2416, 0.7584, 0.472], ["C", "12d", 0.1081, 0.3775, 0.238], ["N", "6c", 0.1672, 0.8328, 0.1625], ["N", "12d", 0.1424, 0.4521, 0.3929], ["H", "6c", 0.2684, 0.7316, 0.6094], ["H", "12d", 0.0267, 0.3487, 0.1738], ["Br", "6c", 0.095, 0.905, 0.622], ["Br", "6c", 0.4404, 0.5596, 0.8747]], "relaxed_in": "r²SCAN+rVV10", "starting_structure": "a measured one from the Crystallography Open Database"}, "ground_state": {"method": "r²SCAN+rVV10", "program": "our DFT code", "energy_above_hull_meV_per_atom": 186, "magnetic_order": "none"}, "notes_on_the_results": {"notes": ["What a shell has below the lowest energy that is counted, as in the 2s bands of N, O and F, is left out, so its count can be short. That limit may run through a band here, so the marks and centres of C 2p, N 2p and H 1s may depend on it."]}, "run_times": {"this_property": ["Our DFT code, r²SCAN+rVV10 single point with density of states (78 atoms, 45 k-points, 225-point k-mesh for the density of states): 8.3 min on 16 vCPUs (Intel Xeon)."]}}